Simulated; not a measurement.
{"series": "SiBr2*, on the clean faces of conductors", "what_changes": "the face", "about": "These values are gathered from the members' own records, and the series may have further members that aren't given here. A pair of members is compared in the methods that have both. The methods disagree on it if two put it in opposite orders, each by more than any stated margin, and it's otherwise too close to tell if one is within that margin. Signs are counted likewise. A percentage is null where the mean size is within the margin. Agreement between methods doesn't show that they're right.", "quantities": [{"quantity": "the energy of SiBr2(g) → SiBr2*, in eV", "methods_and_checks": ["Plane-wave PAW DFT. rev-vdW-DF2 made the structures and vibrations, from starts that learned potentials proposed, and r²SCAN+rVV10, optB88-vdW and RPBE are single points on those structures. optB88-vdW is close kin to rev-vdW-DF2, so their agreement shows little, and RPBE has no dispersion, so it binds large fragments too weakly. A star marks what is adsorbed. Each fragment is alone in its cell on a clean face, where a film that grows is crowded and rough. Energies are electronic, with no zero-point energy unless they say so. Against 9 binding energies of H, O and small molecules on Ru, Rh and Ir, derived from measurements, the mean absolute error was 0.33 eV (29% of the mean size) in rev-vdW-DF2, 0.49 (43%) in r²SCAN+rVV10, 0.33 (29%) in optB88-vdW and 0.29 (25%) in RPBE. In rev-vdW-DF2, all of them were too strong. RPBE's error is mostly that of NH₃ and two alkanes, which it binds too weakly or not at all. In rev-vdW-DF2, 7 differences between them of over 0.2 eV (0.61 on average) were 25% off, and 100% had the right sign. So rev-vdW-DF2 missed our pass mark (0.2 eV and 25%, with differences under 50% off and 85% right in sign). Trends between faces are barely tested. No measured case had a halogen, a precursor or a large ligand, or was on Mo or a compound."], "members": [{"member": "C49-TiSi₂(021)", "note": "In DFT 1 of its 5 starts didn't stay whole, and the lowest of those became SiBr* + Br*, so this minimum may be a high and short-lived one, whose energy is no guide to how strongly the face binds it.", "rev-vdW-DF2": -2.17, "r²SCAN+rVV10": -2.56, "optB88-vdW": -2.13, "RPBE": -1.46}, {"member": "C54-TiSi₂(111)", "note": "In DFT 1 of its 5 starts didn't stay whole, and the lowest of those became SiBr* + Br*, so this minimum may be a high and short-lived one, whose energy is no guide to how strongly the face binds it.", "rev-vdW-DF2": -2.04, "r²SCAN+rVV10": -2.28, "optB88-vdW": -1.99, "RPBE": -1.27}, {"member": "HfSi(210)", "note": "In DFT 1 of its 5 starts didn't stay whole, and the lowest of those became SiBr* + Br*, so this minimum may be a high and short-lived one, whose energy is no guide to how strongly the face binds it.", "rev-vdW-DF2": -2.9, "r²SCAN+rVV10": -3.08, "optB88-vdW": -2.86, "RPBE": -1.86}, {"member": "Mo(110)", "note": "In DFT 3 of its 4 starts didn't stay whole, and the lowest of those became 2 Br* + Si*, so this minimum may be a high and short-lived one, whose energy is no guide to how strongly the face binds it.", "rev-vdW-DF2": -3.29, "r²SCAN+rVV10": -3.74, "optB88-vdW": -3.22, "RPBE": -2.4}, {"member": "Mo(111)", "rev-vdW-DF2": -3.71, "r²SCAN+rVV10": -4.16, "optB88-vdW": -3.7, "RPBE": -2.84}, {"member": "Mo₃Si(110)", "note": "In DFT 1 of its 5 starts didn't stay whole, and the lowest of those became SiBr* + Br*, so this minimum may be a high and short-lived one, whose energy is no guide to how strongly the face binds it.", "rev-vdW-DF2": -2.52, "r²SCAN+rVV10": -2.8, "optB88-vdW": -2.47, "RPBE": -1.73}, {"member": "Mo₅Si₃(110)", "rev-vdW-DF2": -2.64, "r²SCAN+rVV10": -2.96, "optB88-vdW": -2.63, "RPBE": -1.8}, {"member": "NbSi₂(10-12)", "rev-vdW-DF2": -2.1, "r²SCAN+rVV10": -2.38, "optB88-vdW": -2.02, "RPBE": -1.28}, {"member": "ScSi(010)", "rev-vdW-DF2": -3.42, "r²SCAN+rVV10": -3.65, "optB88-vdW": -3.47, "RPBE": -2.56}, {"member": "TiSi(210)", "rev-vdW-DF2": -2.7, "r²SCAN+rVV10": -2.84, "optB88-vdW": -2.65, "RPBE": -1.63}, {"member": "ZrSi₂(021)", "note": "In DFT 1 of its 5 starts didn't stay whole, and the lowest of those became SiBr* + Br*, so this minimum may be a high and short-lived one, whose energy is no guide to how strongly the face binds it.", "rev-vdW-DF2": -2.38, "r²SCAN+rVV10": -2.77, "optB88-vdW": -2.33, "RPBE": -1.65}, {"member": "hexagonal MoSi₂(10-11)", "note": "In DFT 2 of its 5 starts didn't stay whole, and the lowest of those became SiBr* + Br*, so this minimum may be a high and short-lived one, whose energy is no guide to how strongly the face binds it.", "rev-vdW-DF2": -2.45, "r²SCAN+rVV10": -2.78, "optB88-vdW": -2.43, "RPBE": -1.58}, {"member": "tetragonal MoSi₂(110)", "note": "In DFT 4 of its 5 starts didn't stay whole, and the lowest of those became SiBr* + Br*, so this minimum may be a high and short-lived one, whose energy is no guide to how strongly the face binds it.", "rev-vdW-DF2": -3.06, "r²SCAN+rVV10": -3.21, "optB88-vdW": -3.01, "RPBE": -1.96}, {"member": "tetragonal MoSi₂(112)", "rev-vdW-DF2": -2.22, "r²SCAN+rVV10": -2.57, "optB88-vdW": -2.19, "RPBE": -1.41}, {"member": "tetragonal WSi₂(112)", "rev-vdW-DF2": -2.28, "r²SCAN+rVV10": -2.68, "optB88-vdW": -2.25, "RPBE": -1.47}], "agreement": {"margin": 0.05, "all methods but RPBE": {"on_each_member's_sign": {"agree": 15, "disagree": 0}, "on_each_pair's_order": {"agree": 97, "disagree": 2, "too_close_to_tell": 6}}, "all methods": {"on_each_member's_sign": {"agree": 15, "disagree": 0}, "on_each_pair's_order": {"agree": 94, "disagree": 4, "too_close_to_tell": 7}}, "r²SCAN+rVV10 against rev-vdW-DF2": {"on_each_member's_sign": {"agree": 15, "disagree": 0}, "on_each_pair's_order": {"agree": 98, "disagree": 2, "too_close_to_tell": 5}, "mean_difference": -0.305, "mean_absolute_difference_as_percent_of_the_mean_size": 11.5, "mean_absolute_difference_in_changes_between_members_as_percent_of_their_mean_size": 20.3}, "optB88-vdW against rev-vdW-DF2": {"on_each_member's_sign": {"agree": 15, "disagree": 0}, "on_each_pair's_order": {"agree": 101, "disagree": 0, "too_close_to_tell": 4}, "mean_difference": 0.0353, "mean_absolute_difference_as_percent_of_the_mean_size": 1.6, "mean_absolute_difference_in_changes_between_members_as_percent_of_their_mean_size": 5.4}, "RPBE against rev-vdW-DF2": {"on_each_member's_sign": {"agree": 15, "disagree": 0}, "on_each_pair's_order": {"agree": 97, "disagree": 3, "too_close_to_tell": 5}, "mean_difference": 0.865, "mean_absolute_difference_as_percent_of_the_mean_size": 32.5, "mean_absolute_difference_in_changes_between_members_as_percent_of_their_mean_size": 21.9}}}]}